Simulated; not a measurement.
{"formula": "MgTi5Co6", "space_group": "Immm", "property": "Bader charges", "method": {"name": "r²SCAN, with Bader's analysis of the density", "program": "our DFT code", "known_error": "In our tests on over 100 crystals, our DFT code's and VASP's mean charges of an element differed by 0.01 e in the median, and by about 0.3 e at most, in perchlorates, where our DFT code's match a calculation with all the electrons."}, "notes": ["Sites are numbered by element in the order of the structure's list, and are given only where an element's atoms differ by 0.05 e or more.", "A Bader charge is not an oxidation state: in a salt it's usually smaller, and in an alloy it also counts how the atoms share the space.", "Our own script averages the atoms' charges, and gives any maximum of the density on a bond between two like atoms of a non-metal or metalloid to those atoms.", "Electrons between the atoms, as in an electride, count as an atom's unless the density has a maximum there.", "The remaining notes are on the crystal's structure and ground state.", "r²SCAN can give a metal moments that are too large, or that the real one lacks, and can choose the wrong order."], "values": {"mean_charges_e": {"Mg": 1.56, "Ti": 1.32, "Co": -1.36}, "charges_of_unlike_sites_e": {"Co1": -1.44, "Co2": -1.32}, "mean_basin_volumes_Å3": {"Mg": 5.1, "Ti": 9.9, "Co": 17.5}}, "structure": {"cell": {"a": 4.222, "b": 5.98, "c": 12.658}, "sites": [["Mg", "2a", 0, 0, 0], ["Ti", "2d", 0.5, 0, 0.5], ["Ti", "4i", 0, 0, 0.3327], ["Ti", "4j", 0.5, 0, 0.1626], ["Co", "4h", 0, 0.2355, 0.5], ["Co", "8l", 0, 0.2575, 0.1721]], "relaxed_in": "r²SCAN", "starting_structure": "a calculated one from the Alexandria database"}, "ground_state": {"method": "r²SCAN", "program": "our DFT code", "energy_above_hull_meV_per_atom": 0, "magnetic_order": "ferromagnetic"}, "run_times": {"this_property": ["Our DFT code, r²SCAN single point with Bader charges (12 atoms, 540 k-points, spin-polarised): 38 s on 16 vCPUs (AMD EPYC)."]}}